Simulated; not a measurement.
{"formula": "KCuZrTe2S", "space_group": "Cmcm", "property": "plasma frequency and Fermi velocity", "method": {"name": "r²SCAN+rVV10", "program": "The DFT code and BoltzTraP2 26.3.1", "known_error": "In our tests on 28 metals, its plasma frequencies missed the measured ones by 13% in the median and were mostly too high, most of all in the magnets Fe and FeSn, at 1.7 and 2.6 times the measured."}, "notes": ["BoltzTraP2 interpolated the bands from 2144 irreducible k-points. The sums over the Fermi surface are at 300 K, without spin–orbit coupling. The plasma frequency is Drude's, unscreened. All electrons are taken to have one mean free path λ, which isn't calculated. Correlations that make electrons heavier are left out.", "The remaining notes are on the crystal's structure and ground state.", "r²SCAN+rVV10 puts Cu's and Ag's filled d levels too high, so such a compound's gap is typically 0.6 to 1.1 eV too narrow, and can close."], "caution": "Some of these results are doubtful; see the notes after them.", "structure": {"cell": {"a": 3.984, "b": 15.178, "c": 10.177}, "sites": [["K", "4c", 0, 0.2765, 0.25], ["Cu", "4c", 0, 0.528, 0.25], ["Zr", "4a", 0, 0, 0], ["Te", "8f", 0, 0.3653, 0.5528], ["S", "4c", 0, 0.9487, 0.25]], "relaxed_in": "r²SCAN+rVV10", "starting_structure": "a calculated one from the Open Quantum Materials Database"}, "values": {"plasma_frequency_eV": 0.44, "rms_fermi_velocity_1e5_m_per_s": 3.01, "resistivity_times_mean_free_path_1e-16_ohm_m2": 866, "lowest_plasma_frequency_eV": 0.14, "highest_plasma_frequency_eV": 0.73, "resistivity_times_mean_free_path_along_best_axis_1e-16_ohm_m2": 334, "resistivity_times_mean_free_path_along_worst_axis_1e-16_ohm_m2": null}, "ground_state": {"method": "r²SCAN+rVV10", "program": "dft", "energy_above_hull_meV_per_atom": 18, "magnetic_order": "none"}, "notes_on_the_results": {"notes": ["The plasma frequency is 0.73 eV along a, 0.15 along b and 0.14 along c, with a root mean square of 0.44. On their own k-mesh, these sums have 0.021 states per eV and atom at the Fermi level.", "The resistivity times λ is 334 × 10⁻¹⁶ Ω m² along a, 4200 along c and 4300 along b, with a harmonic mean of 866. A product of over 999 isn't given as a value, since it is only rough, and the k-mesh's noise can make it far too low.", "A plasma frequency under 0.2 eV may be mostly the k-mesh's noise.", "In this method it has few carriers, whose number rests on a slight overlap of the bands, so these figures are only rough."]}, "run_times": {"this_property": ["r²SCAN+rVV10 single point with band energies, 10 runs (12 atoms, 144 k-points): from 5 s (bands at 64 k-points) to 59 s (bands at 1,072 k-points) on 16 vCPUs, summing to 5.1 min.", "BoltzTraP2, band interpolation and Boltzmann transport, 5 runs (12 atoms, 5 bands): from 1 s (64 irreducible k-points) to 22 s (2,144 irreducible k-points) on 4 vCPUs, summing to 31 s.", "Together these used 84 vCPU-minutes."]}}